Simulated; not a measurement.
{"material": "amorphous Dy₀.₇Ga₀.₃O₁.₅ on GaN", "family": "amorphous insulators on GaN and silicon carbide", "design": {"channel": "GaN", "host": "Dy", "guest": "Ga", "share": 0.3, "nitrogen": 0}, "what": "one periodic stack of amorphous Dy₀.₇Ga₀.₃O₁.₅ and GaN(0001), with two interfaces", "formula": "Dy31Ga133H18N120O75", "method": "Quenched from the melt with the learned potential PET-MAD, and partly relaxed in r²SCAN (our DFT code) with the channel's inner planes held. The barriers use this stack's line-up, HSE06 edges for the channel, and dielectric-dependent PBE0 edges for the vibrating glass. The channel is two mirrored halves, whose backs are capped with hydrogen and face each other across a gap.", "check_against_measurements": {"summary": "Barriers for holes were compared with 18 photoemission values from three groups, mostly of simple oxides on GaN. A change of insulator within one group's values was 0.63 eV off, against 1.03 eV for predicting no change, but among the metal oxides alone it was hardly better than predicting no change. Barriers for electrons failed the same check (1.6 eV off, no better than no change), and oxynitrides, the interface's own dipole and the other properties are unchecked.", "properties": {"barrier for holes": {"bar": "missed, with an error in a change of 0.63 eV, where 0.5 was allowed and predicting no change gives 1.03", "least_change_taken_as_resolved": "0.65 eV"}}, "failed": {"barrier for electrons": "an error in a change of 1.63 eV, against a bar of 0.50 and 1.60 for predicting no change"}}, "caveats": ["The learned potential treated Dy as Y. DFT has Dy with its 4f shell in the core, so the edges leave out any 4f levels.", "The hybrid's gaps of these glasses can miss those of real films by about 2 eV either way. Silica's is 9.9 eV against a measured 8.9 (Afanas'ev and Stesmans, 2000), and MgO's barriers on GaN are 2.3 eV for holes and 0.1 for electrons, against a measured 1.2 and 2.8 (Supardan and colleagues, 2019)."], "caution": "Some of these results are doubtful; see the notes after them.", "quench_ps": 13.8, "barriers_ev": {"electrons": 1.186, "holes": 1.131}, "r2scan_gap_at_one_k_point_ev": 2.407, "largest_force_left_ev_angstrom": 0.134, "structure_from_learned_potential": {"lattice_angstrom": [[9.567, 5.524, 0.0], [-9.567, 5.524, 0.0], [0.0, 0.0, 46.15]], "sites_fractional": [["Ga", 0.9933, 0.4984, 0.6106], ["Ga", 0.1585, 0.8297, 0.6086], ["Ga", 0.9918, 0.9974, 0.6068], ["Ga", 0.1557, 0.3291, 0.606], ["Ga", 0.3247, 0.6632, 0.6074], ["Ga", 0.3269, 0.1623, 0.6067], ["Ga", 0.4915, 0.4998, 0.6104], ["Ga", 0.6572, 0.8316, 0.606], ["Ga", 0.4948, 0.9984, 0.6063], ["Ga", 0.6603, 0.3313, 0.608], ["Ga", 0.8254, 0.661, 0.6058], ["Ga", 0.8243, 0.1613, 0.6097], ["N", 0.1578, 0.6638, 0.5947], ["N", 0.3257, 0.9951, 0.5944], ["N", 0.1603, 0.1627, 0.5933], ["N", 0.3259, 0.4976, 0.5941], ["N", 0.4892, 0.8302, 0.5927], ["N", 0.4941, 0.3335, 0.5949], ["N", 0.6577, 0.6626, 0.5944], ["N", 0.8262, 0.9992, 0.5935], ["N", 0.6612, 0.1649, 0.5941], ["N", 0.8279, 0.4948, 0.5939], ["N", 0.9947, 0.8306, 0.5936], ["N", 0.9886, 0.3304, 0.5949], ["Ga", 0.1651, 0.666, 0.5522], ["Ga", 0.3321, 0.999, 0.5516], ["Ga", 0.1659, 0.1661, 0.5513], ["Ga", 0.3332, 0.5001, 0.5518], ["Ga", 0.4983, 0.8328, 0.5511], ["Ga", 0.4998, 0.3342, 0.5522], ["Ga", 0.6649, 0.6656, 0.5518], ["Ga", 0.8327, 0.0007, 0.5515], ["Ga", 0.6668, 0.1668, 0.5518], ["Ga", 0.8334, 0.4988, 0.5518], ["Ga", 0.9999, 0.8332, 0.5515], ["Ga", 0.9978, 0.3332, 0.5522], ["N", 0.0, 0.5, 0.5378], ["N", 0.1667, 0.8333, 0.5378], ["N", 0.0, 0.0, 0.5378], ["N", 0.1667, 0.3333, 0.5378], ["N", 0.3333, 0.6667, 0.5378], ["N", 0.3333, 0.1667, 0.5378], ["N", 0.5, 0.5, 0.5378], ["N", 0.6667, 0.8333, 0.5378], ["N", 0.5, 0.0, 0.5378], ["N", 0.6667, 0.3333, 0.5378], ["N", 0.8333, 0.6667, 0.5378], ["N", 0.8333, 0.1667, 0.5378], ["Ga", 0.0, 0.5, 0.4954], ["Ga", 0.1667, 0.8333, 0.4954], ["Ga", 0.0, 0.0, 0.4954], ["Ga", 0.1667, 0.3333, 0.4954], ["Ga", 0.3333, 0.6667, 0.4954], ["Ga", 0.3333, 0.1667, 0.4954], ["Ga", 0.5, 0.5, 0.4954], ["Ga", 0.6667, 0.8333, 0.4954], ["Ga", 0.5, 0.0, 0.4954], ["Ga", 0.6667, 0.3333, 0.4954], ["Ga", 0.8333, 0.6667, 0.4954], ["Ga", 0.8333, 0.1667, 0.4954], ["N", 0.1667, 0.6667, 0.4815], ["N", 0.3333, 1.0, 0.4815], ["N", 0.1667, 0.1667, 0.4815], ["N", 0.3333, 0.5, 0.4815], ["N", 0.5, 0.8333, 0.4815], ["N", 0.5, 0.3333, 0.4815], ["N", 0.6667, 0.6667, 0.4815], ["N", 0.8333, 1.0, 0.4815], ["N", 0.6667, 0.1667, 0.4815], ["N", 0.8333, 0.5, 0.4815], ["N", 0.0, 0.8333, 0.4815], ["N", 1.0, 0.3333, 0.4815], ["Ga", 0.1667, 0.6667, 0.4391], ["Ga", 0.3333, 1.0, 0.4391], ["Ga", 0.1667, 0.1667, 0.4391], ["Ga", 0.3333, 0.5, 0.4391], ["Ga", 0.5, 0.8333, 0.4391], ["Ga", 0.5, 0.3333, 0.4391], ["Ga", 0.6667, 0.6667, 0.4391], ["Ga", 0.8333, 1.0, 0.4391], ["Ga", 0.6667, 0.1667, 0.4391], ["Ga", 0.8333, 0.5, 0.4391], ["Ga", 0.0, 0.8333, 0.4391], ["Ga", 1.0, 0.3333, 0.4391], ["N", 0.0, 0.5, 0.4253], ["N", 0.1667, 0.8333, 0.4253], ["N", 0.0, 0.0, 0.4253], ["N", 0.1667, 0.3333, 0.4253], ["N", 0.3333, 0.6667, 0.4253], ["N", 0.3333, 0.1667, 0.4253], ["N", 0.5, 0.5, 0.4253], ["N", 0.6667, 0.8333, 0.4253], ["N", 0.5, 0.0, 0.4253], ["N", 0.6667, 0.3333, 0.4253], ["N", 0.8333, 0.6667, 0.4253], ["N", 0.8333, 0.1667, 0.4253], ["Ga", 0.0, 0.5, 0.3829], ["Ga", 0.1667, 0.8333, 0.3829], ["Ga", 0.0, 0.0, 0.3829], ["Ga", 0.1667, 0.3333, 0.3829], ["Ga", 0.3333, 0.6667, 0.3829], ["Ga", 0.3333, 0.1667, 0.3829], ["Ga", 0.5, 0.5, 0.3829], ["Ga", 0.6667, 0.8333, 0.3829], ["Ga", 0.5, 0.0, 0.3829], ["Ga", 0.6667, 0.3333, 0.3829], ["Ga", 0.8333, 0.6667, 0.3829], ["Ga", 0.8333, 0.1667, 0.3829], ["N", 0.1667, 0.6667, 0.369], ["N", 0.3333, 1.0, 0.369], ["N", 0.1667, 0.1667, 0.369], ["N", 0.3333, 0.5, 0.369], ["N", 0.5, 0.8333, 0.369], ["N", 0.5, 0.3333, 0.369], ["N", 0.6667, 0.6667, 0.369], ["N", 0.8333, 1.0, 0.369], ["N", 0.6667, 0.1667, 0.369], ["N", 0.8333, 0.5, 0.369], ["N", 0.0, 0.8333, 0.369], ["N", 1.0, 0.3333, 0.369], ["H", 0.3333, 1.0, 0.3469], ["H", 0.1667, 0.1667, 0.3469], ["H", 0.3333, 0.5, 0.3469], ["H", 0.5, 0.8333, 0.3469], ["H", 0.6667, 0.6667, 0.3469], ["H", 0.6667, 0.1667, 0.3469], ["H", 0.8333, 0.5, 0.3469], ["H", 0.0, 0.8333, 0.3469], ["H", 1.0, 0.3333, 0.3469], ["Ga", 0.0114, 0.511, 0.0], ["Ga", 0.1825, 0.8417, 0.0006], ["Ga", 0.0006, 0.9982, 0.0001], ["Ga", 0.1742, 0.3394, 0.0003], ["Ga", 0.3396, 0.6649, 0.9977], ["Ga", 0.3442, 0.1658, 0.002], ["Ga", 0.5079, 0.5, 0.9954], ["Ga", 0.6694, 0.8345, 0.0078], ["Ga", 0.5211, 0.0024, 0.0001], ["Ga", 0.6764, 0.3402, 0.9991], ["Ga", 0.8439, 0.6734, 0.998], ["Ga", 0.8438, 0.1785, 0.0012], ["N", 0.1775, 0.6716, 0.0139], ["N", 0.3511, 0.0023, 0.0148], ["N", 0.1714, 0.1677, 0.0133], ["N", 0.3448, 0.5029, 0.0129], ["N", 0.5007, 0.8291, 0.0154], ["N", 0.5097, 0.3384, 0.0134], ["N", 0.6743, 0.6688, 0.013], ["N", 0.8357, 0.0053, 0.0145], ["N", 0.6758, 0.1744, 0.0143], ["N", 0.8414, 0.5063, 0.0133], ["N", 0.0104, 0.8373, 0.0138], ["N", 0.0098, 0.3429, 0.0146], ["Ga", 0.1682, 0.6671, 0.0559], ["Ga", 0.3354, 0.0, 0.0565], ["Ga", 0.1674, 0.1672, 0.0558], ["Ga", 0.3358, 0.501, 0.0553], ["Ga", 0.4975, 0.8323, 0.0573], ["Ga", 0.5018, 0.3348, 0.0557], ["Ga", 0.6671, 0.6639, 0.0562], ["Ga", 0.8352, 0.0023, 0.0573], ["Ga", 0.6672, 0.1679, 0.0563], ["Ga", 0.8344, 0.5006, 0.0557], ["Ga", 0.0012, 0.8334, 0.0559], ["Ga", 0.0019, 0.3354, 0.0565], ["N", 0.0, 0.5, 0.0701], ["N", 0.1667, 0.8333, 0.0701], ["N", 0.0, 0.0, 0.0701], ["N", 0.1667, 0.3333, 0.0701], ["N", 0.3333, 0.6667, 0.0701], ["N", 0.3333, 0.1667, 0.0701], ["N", 0.5, 0.5, 0.0701], ["N", 0.6667, 0.8333, 0.0701], ["N", 0.5, 0.0, 0.0701], ["N", 0.6667, 0.3333, 0.0701], ["N", 0.8333, 0.6667, 0.0701], ["N", 0.8333, 0.1667, 0.0701], ["Ga", 0.0, 0.5, 0.1126], ["Ga", 0.1667, 0.8333, 0.1126], ["Ga", 0.0, 0.0, 0.1126], ["Ga", 0.1667, 0.3333, 0.1126], ["Ga", 0.3333, 0.6667, 0.1126], ["Ga", 0.3333, 0.1667, 0.1126], ["Ga", 0.5, 0.5, 0.1126], ["Ga", 0.6667, 0.8333, 0.1126], ["Ga", 0.5, 0.0, 0.1126], ["Ga", 0.6667, 0.3333, 0.1126], ["Ga", 0.8333, 0.6667, 0.1126], ["Ga", 0.8333, 0.1667, 0.1126], ["N", 0.1667, 0.6667, 0.1264], ["N", 0.3333, 1.0, 0.1264], ["N", 0.1667, 0.1667, 0.1264], ["N", 0.3333, 0.5, 0.1264], ["N", 0.5, 0.8333, 0.1264], ["N", 0.5, 0.3333, 0.1264], ["N", 0.6667, 0.6667, 0.1264], ["N", 0.8333, 1.0, 0.1264], ["N", 0.6667, 0.1667, 0.1264], ["N", 0.8333, 0.5, 0.1264], ["N", 0.0, 0.8333, 0.1264], ["N", 1.0, 0.3333, 0.1264], ["Ga", 0.1667, 0.6667, 0.1688], ["Ga", 0.3333, 1.0, 0.1688], ["Ga", 0.1667, 0.1667, 0.1688], ["Ga", 0.3333, 0.5, 0.1688], ["Ga", 0.5, 0.8333, 0.1688], ["Ga", 0.5, 0.3333, 0.1688], ["Ga", 0.6667, 0.6667, 0.1688], ["Ga", 0.8333, 1.0, 0.1688], ["Ga", 0.6667, 0.1667, 0.1688], ["Ga", 0.8333, 0.5, 0.1688], ["Ga", 0.0, 0.8333, 0.1688], ["Ga", 1.0, 0.3333, 0.1688], ["N", 0.0, 0.5, 0.1827], ["N", 0.1667, 0.8333, 0.1827], ["N", 0.0, 0.0, 0.1827], ["N", 0.1667, 0.3333, 0.1827], ["N", 0.3333, 0.6667, 0.1827], ["N", 0.3333, 0.1667, 0.1827], ["N", 0.5, 0.5, 0.1827], ["N", 0.6667, 0.8333, 0.1827], ["N", 0.5, 0.0, 0.1827], ["N", 0.6667, 0.3333, 0.1827], ["N", 0.8333, 0.6667, 0.1827], ["N", 0.8333, 0.1667, 0.1827], ["Ga", 0.0, 0.5, 0.2251], ["Ga", 0.1667, 0.8333, 0.2251], ["Ga", 0.0, 0.0, 0.2251], ["Ga", 0.1667, 0.3333, 0.2251], ["Ga", 0.3333, 0.6667, 0.2251], ["Ga", 0.3333, 0.1667, 0.2251], ["Ga", 0.5, 0.5, 0.2251], ["Ga", 0.6667, 0.8333, 0.2251], ["Ga", 0.5, 0.0, 0.2251], ["Ga", 0.6667, 0.3333, 0.2251], ["Ga", 0.8333, 0.6667, 0.2251], ["Ga", 0.8333, 0.1667, 0.2251], ["N", 0.1667, 0.6667, 0.239], ["N", 0.3333, 1.0, 0.239], ["N", 0.1667, 0.1667, 0.239], ["N", 0.3333, 0.5, 0.239], ["N", 0.5, 0.8333, 0.239], ["N", 0.5, 0.3333, 0.239], ["N", 0.6667, 0.6667, 0.239], ["N", 0.8333, 1.0, 0.239], ["N", 0.6667, 0.1667, 0.239], ["N", 0.8333, 0.5, 0.239], ["N", 0.0, 0.8333, 0.239], ["N", 1.0, 0.3333, 0.239], ["H", 0.3333, 1.0, 0.2611], ["H", 0.1667, 0.1667, 0.2611], ["H", 0.3333, 0.5, 0.2611], ["H", 0.5, 0.8333, 0.2611], ["H", 0.6667, 0.6667, 0.2611], ["H", 0.6667, 0.1667, 0.2611], ["H", 0.8333, 0.5, 0.2611], ["H", 0.0, 0.8333, 0.2611], ["H", 1.0, 0.3333, 0.2611], ["O", 0.3168, 0.1574, 0.6472], ["O", 0.6238, 0.8333, 0.6444], ["Ga", 0.9567, 0.9473, 0.8931], ["Dy", 0.5779, 0.4238, 0.755], ["O", 0.688, 0.6095, 0.7797], ["Dy", 0.1897, 0.9768, 0.7649], ["O", 0.5433, 0.5028, 0.9571], ["O", 0.0942, 0.2442, 0.8318], ["Dy", 0.6967, 0.6087, 0.9235], ["O", 0.6652, 0.268, 0.7623], ["O", 0.9487, 0.3745, 0.9092], ["O", 0.8969, 0.9921, 0.8598], ["Dy", 0.3916, 0.8739, 0.9371], ["O", 0.8654, 0.2087, 0.9616], ["Dy", 0.3062, 0.0131, 0.6827], ["O", 0.0571, 0.7359, 0.7656], ["Dy", 0.6621, 0.8247, 0.8691], ["O", 0.451, 0.7941, 0.8581], ["Dy", 0.3818, 0.3929, 0.8762], ["O", 0.1421, 0.3044, 0.6453], ["Dy", 0.394, 0.5652, 0.694], ["O", 0.399, 0.465, 0.8308], ["O", 0.1048, 0.9199, 0.8899], ["O", 0.8331, 0.6511, 0.6453], ["O", 0.002, 0.5077, 0.6512], ["O", 0.3449, 0.6678, 0.9578], ["O", 0.5683, 0.1061, 0.8199], ["Dy", 0.8959, 0.7228, 0.7346], ["O", 0.0994, 0.1246, 0.7728], ["O", 0.5839, 0.9759, 0.9633], ["O", 0.2677, 0.6745, 0.801], ["O", 0.0149, 0.634, 0.7044], ["Ga", 0.1563, 0.6565, 0.6747], ["O", 0.0022, 0.463, 0.7918], ["Dy", 0.2269, 0.2894, 0.7414], ["Dy", 0.6431, 0.5485, 0.8272], ["Dy", 0.1747, 0.1689, 0.9428], ["O", 0.8013, 0.298, 0.6968], ["O", 0.1047, 0.5784, 0.8523], ["O", 0.5513, 0.8013, 0.6972], ["Dy", 0.7869, 0.932, 0.6782], ["O", 0.9707, 0.9982, 0.9615], ["Ga", 0.2624, 0.7324, 0.8685], ["O", 0.8583, 0.8814, 0.7621], ["O", 0.5431, 0.34, 0.8048], ["O", 0.8721, 0.8005, 0.694], ["Dy", 0.951, 0.0243, 0.8138], ["Dy", 0.0883, 0.5435, 0.7427], ["O", 0.3438, 0.1469, 0.9632], ["Dy", 0.5978, 0.1281, 0.8711], ["Ga", 0.6817, 0.2003, 0.7268], ["Dy", 0.8986, 0.0973, 0.7484], ["O", 0.1814, 0.9894, 0.7195], ["O", 0.686, 0.0419, 0.7357], ["Dy", 0.2962, 0.255, 0.81], ["Dy", 0.5057, 0.2421, 0.9299], ["O", 0.1779, 0.5185, 0.6945], ["O", 0.831, 0.1088, 0.7934], ["Dy", 0.7909, 0.0163, 0.937], ["Ga", 0.3883, 0.5982, 0.7668], ["O", 0.703, 0.0266, 0.894], ["Dy", 0.0549, 0.6689, 0.8115], ["Ga", 0.5035, 0.1646, 0.7871], ["O", 0.6474, 0.3303, 0.8898], ["Ga", 0.9706, 0.8173, 0.6608], ["Ga", 0.8646, 0.3592, 0.9445], ["Dy", 0.0093, 0.3028, 0.6827], ["O", 0.5298, 0.116, 0.7006], ["O", 0.6652, 0.324, 0.6482], ["O", 0.498, 0.0078, 0.6476], ["Ga", 0.6986, 0.7804, 0.7828], ["O", 0.717, 0.7943, 0.8229], ["O", 0.3229, 0.8263, 0.6912], ["O", 0.4535, 0.4813, 0.6503], ["O", 0.223, 0.7114, 0.9075], ["Ga", 0.4716, 0.8369, 0.6633], ["O", 0.3712, 0.2101, 0.7648], ["Dy", 0.1952, 0.4742, 0.8234], ["O", 0.129, 0.9784, 0.8169], ["O", 0.0015, 0.1159, 0.9112], ["O", 0.733, 0.5134, 0.7216], ["O", 0.2828, 0.3252, 0.6967], ["O", 0.9588, 0.9646, 0.6458], ["O", 0.8428, 0.5539, 0.8316], ["O", 0.4508, 0.0473, 0.9075], ["O", 0.4451, 0.5089, 0.7378], ["O", 0.7824, 0.832, 0.9111], ["O", 0.3282, 0.184, 0.8535], ["O", 0.8261, 0.2681, 0.8518], ["Ga", 0.3001, 0.3058, 0.6585], ["O", 0.8038, 0.1455, 0.6508], ["Dy", 0.0412, 0.7357, 0.9318], ["Dy", 0.4638, 0.8833, 0.7318], ["O", 0.0429, 0.3257, 0.7365], ["O", 0.595, 0.5946, 0.8773], ["O", 0.3186, 0.6784, 0.6477], ["O", 0.1769, 0.3488, 0.9605], ["O", 0.0184, 0.5256, 0.9588], ["Dy", 0.9825, 0.2319, 0.8748], ["Dy", 0.1836, 0.5008, 0.9289], ["Dy", 0.8143, 0.4981, 0.6786], ["O", 0.8609, 0.6873, 0.9588], ["O", 0.1411, 0.8291, 0.651], ["O", 0.2697, 0.4236, 0.7814], ["O", 0.312, 0.6622, 0.74], ["O", 0.3499, 0.2832, 0.9147], ["O", 0.877, 0.621, 0.9025], ["Dy", 0.8047, 0.2783, 0.805], ["O", 0.9408, 0.1019, 0.7021], ["O", 0.2145, 0.8531, 0.9613], ["Ga", 0.6562, 0.1706, 0.6659], ["O", 0.2635, 0.8671, 0.8437], ["Dy", 0.87, 0.4706, 0.8735], ["Ga", 0.2089, 0.9949, 0.8546], ["Dy", 0.4426, 0.8696, 0.8116], ["O", 0.5342, 0.7794, 0.7757], ["O", 0.3986, 0.9769, 0.7724], ["O", 0.2043, 0.4191, 0.8853], ["O", 0.7004, 0.3421, 0.9583]]}, "structure_after_r2scan": {"lattice_angstrom": [[9.567, 5.524, 0.0], [-9.567, 5.524, 0.0], [0.0, 0.0, 46.15]], "sites_fractional": [["Ga", 0.9938, 0.498, 0.6111], ["Ga", 0.1581, 0.8304, 0.6089], ["Ga", 0.9904, 0.9972, 0.6064], ["Ga", 0.1563, 0.328, 0.6076], ["Ga", 0.3242, 0.6625, 0.6075], ["Ga", 0.3263, 0.1609, 0.6072], ["Ga", 0.4906, 0.4983, 0.6105], ["Ga", 0.6568, 0.8308, 0.6063], ["Ga", 0.4943, 0.9974, 0.6066], ["Ga", 0.6599, 0.331, 0.6081], ["Ga", 0.8252, 0.6598, 0.6055], ["Ga", 0.8234, 0.1605, 0.61], ["N", 0.1573, 0.6639, 0.595], ["N", 0.3258, 0.9947, 0.5944], ["N", 0.1602, 0.1626, 0.5936], ["N", 0.3249, 0.4964, 0.5944], ["N", 0.4889, 0.8296, 0.5928], ["N", 0.4934, 0.3323, 0.595], ["N", 0.6572, 0.6618, 0.5945], ["N", 0.8248, 0.999, 0.5934], ["N", 0.6607, 0.1643, 0.5943], ["N", 0.8285, 0.4937, 0.5939], ["N", 0.9941, 0.8304, 0.5935], ["N", 0.9898, 0.3297, 0.5956], ["Ga", 0.1649, 0.6661, 0.5524], ["Ga", 0.3321, 0.999, 0.5518], ["Ga", 0.166, 0.1664, 0.5516], ["Ga", 0.3327, 0.4996, 0.5521], ["Ga", 0.4983, 0.8328, 0.5512], ["Ga", 0.4996, 0.334, 0.5523], ["Ga", 0.6647, 0.6655, 0.5519], ["Ga", 0.8323, 0.0007, 0.5516], ["Ga", 0.6668, 0.1667, 0.552], ["Ga", 0.8335, 0.4986, 0.5519], ["Ga", 1.0, 0.8332, 0.5515], ["Ga", 0.9981, 0.3331, 0.5527], ["N", 0.0, 0.5, 0.5378], ["N", 0.1667, 0.8333, 0.5378], ["N", 0.0, 0.0, 0.5378], ["N", 0.1667, 0.3333, 0.5378], ["N", 0.3333, 0.6667, 0.5378], ["N", 0.3333, 0.1667, 0.5378], ["N", 0.5, 0.5, 0.5378], ["N", 0.6667, 0.8333, 0.5378], ["N", 0.5, 0.0, 0.5378], ["N", 0.6667, 0.3333, 0.5378], ["N", 0.8333, 0.6667, 0.5378], ["N", 0.8333, 0.1667, 0.5378], ["Ga", 0.0, 0.5, 0.4954], ["Ga", 0.1667, 0.8333, 0.4954], ["Ga", 0.0, 0.0, 0.4954], ["Ga", 0.1667, 0.3333, 0.4954], ["Ga", 0.3333, 0.6667, 0.4954], ["Ga", 0.3333, 0.1667, 0.4954], ["Ga", 0.5, 0.5, 0.4954], ["Ga", 0.6667, 0.8333, 0.4954], ["Ga", 0.5, 0.0, 0.4954], ["Ga", 0.6667, 0.3333, 0.4954], ["Ga", 0.8333, 0.6667, 0.4954], ["Ga", 0.8333, 0.1667, 0.4954], ["N", 0.1667, 0.6667, 0.4815], ["N", 0.3333, 1.0, 0.4815], ["N", 0.1667, 0.1667, 0.4815], ["N", 0.3333, 0.5, 0.4815], ["N", 0.5, 0.8333, 0.4815], ["N", 0.5, 0.3333, 0.4815], ["N", 0.6667, 0.6667, 0.4815], ["N", 0.8333, 1.0, 0.4815], ["N", 0.6667, 0.1667, 0.4815], ["N", 0.8333, 0.5, 0.4815], ["N", 0.0, 0.8333, 0.4815], ["N", 1.0, 0.3333, 0.4815], ["Ga", 0.1667, 0.6667, 0.4391], ["Ga", 0.3333, 1.0, 0.4391], ["Ga", 0.1667, 0.1667, 0.4391], ["Ga", 0.3333, 0.5, 0.4391], ["Ga", 0.5, 0.8333, 0.4391], ["Ga", 0.5, 0.3333, 0.4391], ["Ga", 0.6667, 0.6667, 0.4391], ["Ga", 0.8333, 1.0, 0.4391], ["Ga", 0.6667, 0.1667, 0.4391], ["Ga", 0.8333, 0.5, 0.4391], ["Ga", 0.0, 0.8333, 0.4391], ["Ga", 1.0, 0.3333, 0.4391], ["N", 0.0, 0.5, 0.4253], ["N", 0.1667, 0.8333, 0.4253], ["N", 0.0, 0.0, 0.4253], ["N", 0.1667, 0.3333, 0.4253], ["N", 0.3333, 0.6667, 0.4253], ["N", 0.3333, 0.1667, 0.4253], ["N", 0.5, 0.5, 0.4253], ["N", 0.6667, 0.8333, 0.4253], ["N", 0.5, 0.0, 0.4253], ["N", 0.6667, 0.3333, 0.4253], ["N", 0.8333, 0.6667, 0.4253], ["N", 0.8333, 0.1667, 0.4253], ["Ga", 0.0, 0.5, 0.3829], ["Ga", 0.1667, 0.8333, 0.3829], ["Ga", 0.0, 0.0, 0.3829], ["Ga", 0.1667, 0.3333, 0.3829], ["Ga", 0.3333, 0.6667, 0.3829], ["Ga", 0.3333, 0.1667, 0.3829], ["Ga", 0.5, 0.5, 0.3829], ["Ga", 0.6667, 0.8333, 0.3829], ["Ga", 0.5, 0.0, 0.3829], ["Ga", 0.6667, 0.3333, 0.3829], ["Ga", 0.8333, 0.6667, 0.3829], ["Ga", 0.8333, 0.1667, 0.3829], ["N", 0.1667, 0.6667, 0.369], ["N", 0.3333, 1.0, 0.369], ["N", 0.1667, 0.1667, 0.369], ["N", 0.3333, 0.5, 0.369], ["N", 0.5, 0.8333, 0.369], ["N", 0.5, 0.3333, 0.369], ["N", 0.6667, 0.6667, 0.369], ["N", 0.8333, 1.0, 0.369], ["N", 0.6667, 0.1667, 0.369], ["N", 0.8333, 0.5, 0.369], ["N", 0.0, 0.8333, 0.369], ["N", 1.0, 0.3333, 0.369], ["H", 0.3333, 1.0, 0.3469], ["H", 0.1667, 0.1667, 0.3469], ["H", 0.3333, 0.5, 0.3469], ["H", 0.5, 0.8333, 0.3469], ["H", 0.6667, 0.6667, 0.3469], ["H", 0.6667, 0.1667, 0.3469], ["H", 0.8333, 0.5, 0.3469], ["H", 0.0, 0.8333, 0.3469], ["H", 1.0, 0.3333, 0.3469], ["Ga", 0.0106, 0.5108, 0.9995], ["Ga", 0.1815, 0.8411, 0.0006], ["Ga", 0.0005, 0.9985, 0.0], ["Ga", 0.1746, 0.3404, 1.0], ["Ga", 0.3385, 0.6643, 0.9977], ["Ga", 0.3453, 0.166, 0.0014], ["Ga", 0.5081, 0.5009, 0.9957], ["Ga", 0.6686, 0.8356, 0.007], ["Ga", 0.5216, 0.0018, 0.0001], ["Ga", 0.6755, 0.3402, 0.9986], ["Ga", 0.8439, 0.6742, 0.9979], ["Ga", 0.8437, 0.1789, 0.0008], ["N", 0.1762, 0.6708, 0.0138], ["N", 0.3511, 0.0023, 0.0145], ["N", 0.1725, 0.1685, 0.0128], ["N", 0.3445, 0.503, 0.013], ["N", 0.4998, 0.8286, 0.0154], ["N", 0.5098, 0.3385, 0.0133], ["N", 0.6746, 0.6702, 0.0128], ["N", 0.8359, 0.0061, 0.0143], ["N", 0.6758, 0.1747, 0.014], ["N", 0.8409, 0.5061, 0.0129], ["N", 0.0105, 0.8379, 0.0138], ["N", 0.0101, 0.3434, 0.0142], ["Ga", 0.1679, 0.6669, 0.0558], ["Ga", 0.3356, 0.0, 0.0563], ["Ga", 0.1676, 0.1674, 0.0556], ["Ga", 0.3356, 0.501, 0.0552], ["Ga", 0.4974, 0.8322, 0.0573], ["Ga", 0.5019, 0.3348, 0.0555], ["Ga", 0.6672, 0.6646, 0.056], ["Ga", 0.835, 0.0023, 0.057], ["Ga", 0.6671, 0.1681, 0.0561], ["Ga", 0.8343, 0.5006, 0.0555], ["Ga", 0.0012, 0.8334, 0.0559], ["Ga", 0.002, 0.3356, 0.0562], ["N", 0.0, 0.5, 0.0701], ["N", 0.1667, 0.8333, 0.0701], ["N", 0.0, 0.0, 0.0701], ["N", 0.1667, 0.3333, 0.0701], ["N", 0.3333, 0.6667, 0.0701], ["N", 0.3333, 0.1667, 0.0701], ["N", 0.5, 0.5, 0.0701], ["N", 0.6667, 0.8333, 0.0701], ["N", 0.5, 0.0, 0.0701], ["N", 0.6667, 0.3333, 0.0701], ["N", 0.8333, 0.6667, 0.0701], ["N", 0.8333, 0.1667, 0.0701], ["Ga", 0.0, 0.5, 0.1126], ["Ga", 0.1667, 0.8333, 0.1126], ["Ga", 0.0, 0.0, 0.1126], ["Ga", 0.1667, 0.3333, 0.1126], ["Ga", 0.3333, 0.6667, 0.1126], ["Ga", 0.3333, 0.1667, 0.1126], ["Ga", 0.5, 0.5, 0.1126], ["Ga", 0.6667, 0.8333, 0.1126], ["Ga", 0.5, 0.0, 0.1126], ["Ga", 0.6667, 0.3333, 0.1126], ["Ga", 0.8333, 0.6667, 0.1126], ["Ga", 0.8333, 0.1667, 0.1126], ["N", 0.1667, 0.6667, 0.1264], ["N", 0.3333, 1.0, 0.1264], ["N", 0.1667, 0.1667, 0.1264], ["N", 0.3333, 0.5, 0.1264], ["N", 0.5, 0.8333, 0.1264], ["N", 0.5, 0.3333, 0.1264], ["N", 0.6667, 0.6667, 0.1264], ["N", 0.8333, 1.0, 0.1264], ["N", 0.6667, 0.1667, 0.1264], ["N", 0.8333, 0.5, 0.1264], ["N", 0.0, 0.8333, 0.1264], ["N", 1.0, 0.3333, 0.1264], ["Ga", 0.1667, 0.6667, 0.1688], ["Ga", 0.3333, 1.0, 0.1688], ["Ga", 0.1667, 0.1667, 0.1688], ["Ga", 0.3333, 0.5, 0.1688], ["Ga", 0.5, 0.8333, 0.1688], ["Ga", 0.5, 0.3333, 0.1688], ["Ga", 0.6667, 0.6667, 0.1688], ["Ga", 0.8333, 1.0, 0.1688], ["Ga", 0.6667, 0.1667, 0.1688], ["Ga", 0.8333, 0.5, 0.1688], ["Ga", 0.0, 0.8333, 0.1688], ["Ga", 1.0, 0.3333, 0.1688], ["N", 0.0, 0.5, 0.1827], ["N", 0.1667, 0.8333, 0.1827], ["N", 0.0, 0.0, 0.1827], ["N", 0.1667, 0.3333, 0.1827], ["N", 0.3333, 0.6667, 0.1827], ["N", 0.3333, 0.1667, 0.1827], ["N", 0.5, 0.5, 0.1827], ["N", 0.6667, 0.8333, 0.1827], ["N", 0.5, 0.0, 0.1827], ["N", 0.6667, 0.3333, 0.1827], ["N", 0.8333, 0.6667, 0.1827], ["N", 0.8333, 0.1667, 0.1827], ["Ga", 0.0, 0.5, 0.2251], ["Ga", 0.1667, 0.8333, 0.2251], ["Ga", 0.0, 0.0, 0.2251], ["Ga", 0.1667, 0.3333, 0.2251], ["Ga", 0.3333, 0.6667, 0.2251], ["Ga", 0.3333, 0.1667, 0.2251], ["Ga", 0.5, 0.5, 0.2251], ["Ga", 0.6667, 0.8333, 0.2251], ["Ga", 0.5, 0.0, 0.2251], ["Ga", 0.6667, 0.3333, 0.2251], ["Ga", 0.8333, 0.6667, 0.2251], ["Ga", 0.8333, 0.1667, 0.2251], ["N", 0.1667, 0.6667, 0.239], ["N", 0.3333, 1.0, 0.239], ["N", 0.1667, 0.1667, 0.239], ["N", 0.3333, 0.5, 0.239], ["N", 0.5, 0.8333, 0.239], ["N", 0.5, 0.3333, 0.239], ["N", 0.6667, 0.6667, 0.239], ["N", 0.8333, 1.0, 0.239], ["N", 0.6667, 0.1667, 0.239], ["N", 0.8333, 0.5, 0.239], ["N", 0.0, 0.8333, 0.239], ["N", 1.0, 0.3333, 0.239], ["H", 0.3333, 1.0, 0.2611], ["H", 0.1667, 0.1667, 0.2611], ["H", 0.3333, 0.5, 0.2611], ["H", 0.5, 0.8333, 0.2611], ["H", 0.6667, 0.6667, 0.2611], ["H", 0.6667, 0.1667, 0.2611], ["H", 0.8333, 0.5, 0.2611], ["H", 0.0, 0.8333, 0.2611], ["H", 1.0, 0.3333, 0.2611], ["O", 0.3153, 0.1522, 0.6475], ["O", 0.6245, 0.8334, 0.6446], ["Ga", 0.9574, 0.9452, 0.893], ["Dy", 0.575, 0.4292, 0.7538], ["O", 0.6751, 0.6057, 0.7811], ["Dy", 0.1896, 0.9752, 0.7657], ["O", 0.54, 0.5032, 0.9573], ["O", 0.0861, 0.239, 0.831], ["Dy", 0.6946, 0.6068, 0.924], ["O", 0.6643, 0.2693, 0.7621], ["O", 0.9457, 0.3697, 0.9086], ["O", 0.8985, 0.9862, 0.8594], ["Dy", 0.3891, 0.8713, 0.9378], ["O", 0.8629, 0.2096, 0.9612], ["Dy", 0.2953, 0.0055, 0.6838], ["O", 0.0582, 0.7314, 0.7664], ["Dy", 0.6642, 0.8238, 0.8689], ["O", 0.4609, 0.8117, 0.8592], ["Dy", 0.3735, 0.3885, 0.8753], ["O", 0.145, 0.3028, 0.6472], ["Dy", 0.4063, 0.5621, 0.694], ["O", 0.3932, 0.466, 0.8304], ["O", 0.097, 0.9053, 0.889], ["O", 0.8358, 0.6482, 0.6448], ["O", 0.0041, 0.5039, 0.6519], ["O", 0.3395, 0.6652, 0.9579], ["O", 0.5713, 0.1101, 0.8193], ["Dy", 0.9154, 0.7372, 0.7327], ["O", 0.1025, 0.125, 0.7732], ["O", 0.5856, 0.9696, 0.9635], ["O", 0.2834, 0.6729, 0.8013], ["O", 0.0172, 0.624, 0.7047], ["Ga", 0.1612, 0.6458, 0.6762], ["O", 0.0033, 0.4689, 0.794], ["Dy", 0.2206, 0.2982, 0.7414], ["Dy", 0.6364, 0.5472, 0.8272], ["Dy", 0.1776, 0.1709, 0.943], ["O", 0.7928, 0.295, 0.6965], ["O", 0.1064, 0.5877, 0.8527], ["O", 0.5499, 0.7992, 0.6974], ["Dy", 0.7881, 0.9374, 0.6784], ["O", 0.9721, 0.0002, 0.9614], ["Ga", 0.2681, 0.7401, 0.8685], ["O", 0.8592, 0.8792, 0.7622], ["O", 0.5372, 0.3404, 0.8048], ["O", 0.8671, 0.7998, 0.6925], ["Dy", 0.948, 0.0195, 0.8131], ["Dy", 0.0809, 0.5437, 0.7455], ["O", 0.348, 0.1475, 0.9626], ["Dy", 0.6, 0.1204, 0.87], ["Ga", 0.6756, 0.1968, 0.7268], ["Dy", 0.8967, 0.0933, 0.7477], ["O", 0.1542, 0.9489, 0.7205], ["O", 0.6878, 0.0406, 0.7335], ["Dy", 0.2939, 0.2642, 0.8083], ["Dy", 0.5063, 0.237, 0.928], ["O", 0.1897, 0.5085, 0.6947], ["O", 0.827, 0.1044, 0.7924], ["Dy", 0.7946, 0.0175, 0.9371], ["Ga", 0.3752, 0.6057, 0.7693], ["O", 0.7192, 0.0353, 0.8932], ["Dy", 0.0524, 0.6824, 0.8132], ["Ga", 0.5022, 0.1683, 0.787], ["O", 0.6431, 0.321, 0.8874], ["Ga", 0.9676, 0.8184, 0.6597], ["Ga", 0.8619, 0.3601, 0.9436], ["Dy", 0.0028, 0.3048, 0.6829], ["O", 0.5208, 0.1094, 0.7013], ["O", 0.6655, 0.3252, 0.6482], ["O", 0.4973, 0.0059, 0.6479], ["Ga", 0.6945, 0.7792, 0.7818], ["O", 0.7038, 0.7977, 0.8223], ["O", 0.3201, 0.8225, 0.6909], ["O", 0.4541, 0.4789, 0.6503], ["O", 0.225, 0.7127, 0.9074], ["Ga", 0.4704, 0.8342, 0.6635], ["O", 0.3686, 0.2095, 0.764], ["Dy", 0.1824, 0.4712, 0.8242], ["O", 0.0981, 0.9346, 0.8162], ["O", 0.0057, 0.1137, 0.9109], ["O", 0.739, 0.5249, 0.722], ["O", 0.3142, 0.3205, 0.6988], ["O", 0.9522, 0.964, 0.6451], ["O", 0.8422, 0.5652, 0.8328], ["O", 0.4552, 0.0425, 0.9071], ["O", 0.4377, 0.5145, 0.7399], ["O", 0.7834, 0.8294, 0.911], ["O", 0.3028, 0.1739, 0.8508], ["O", 0.8266, 0.2671, 0.8507], ["Ga", 0.3032, 0.302, 0.6601], ["O", 0.8024, 0.1459, 0.6512], ["Dy", 0.0397, 0.7369, 0.9309], ["Dy", 0.461, 0.881, 0.7315], ["O", 0.03, 0.3238, 0.7371], ["O", 0.5891, 0.5925, 0.8776], ["O", 0.3184, 0.6765, 0.6477], ["O", 0.1773, 0.3497, 0.96], ["O", 0.0164, 0.5252, 0.9581], ["Dy", 0.9755, 0.2235, 0.8745], ["Dy", 0.1777, 0.499, 0.9282], ["Dy", 0.8142, 0.4992, 0.6791], ["O", 0.8619, 0.692, 0.9588], ["O", 0.1404, 0.8358, 0.6506], ["O", 0.2559, 0.4233, 0.7815], ["O", 0.3007, 0.6667, 0.7412], ["O", 0.3461, 0.2718, 0.9128], ["O", 0.8676, 0.5988, 0.9053], ["Dy", 0.8048, 0.2754, 0.8039], ["O", 0.9546, 0.1072, 0.7018], ["O", 0.2114, 0.8506, 0.9613], ["Ga", 0.651, 0.1697, 0.6661], ["O", 0.2696, 0.8711, 0.8427], ["Dy", 0.866, 0.4662, 0.8725], ["Ga", 0.1965, 0.9843, 0.8527], ["Dy", 0.4545, 0.8742, 0.8111], ["O", 0.5362, 0.7878, 0.7732], ["O", 0.3982, 0.9783, 0.773], ["O", 0.1981, 0.4158, 0.8846], ["O", 0.6971, 0.3418, 0.9576]]}, "definitions": "The barrier for holes is the channel's valence edge less the insulator's, and that for electrons is the insulator's conduction edge less the channel's. By our own rule, the glass's valence edge passes over one filled level for every 20 anions, which in oxides usually puts it 0.2 to 0.7 eV under the highest, and with nitrogen can put it further. Its conduction edge passes over up to as many empty levels that are spread over fewer than ten atoms.", "notes_on_the_results": {"known_limit": "Against 12 measured cases on GaN and SiC, ten of this method's conduction edges were within about 0.8 eV, as often high as low. MgO's was about 3 eV too low, and that of an oxide of Al and Ti 1.5 eV too high. So a change in the barrier for electrons between insulators was no better than predicting none. Where our DFT code holds a lanthanide's 4f shell in the core, it uses pslibrary's PAW files with an added f projector. That projector was set by agreement with VASP, so a repeat in VASP isn't wholly independent. "}, "run_times": ["r²SCAN and HSE06 on the channel's crystal in our DFT code (4 atoms): 11 s on 16 vCPUs (Intel Xeon).", "melt, quench and vibrations of the glass with PET-MAD, 6 runs (100 atoms): 1,215 to 1,821 s each on 4 vCPUs (AMD EPYC, Intel Xeon).", "r²SCAN relaxation of the glass in our DFT code, 6 runs (100 atoms): 254 to 564 s each on 16 vCPUs (AMD EPYC, Intel Xeon).", "levels of the glass in our DFT code, once with HSE06 and twice with dielectric-dependent PBE0, 6 runs (100 atoms): 234 to 419 s each on 16 vCPUs (AMD EPYC).", "melt and quench of the insulator on the channel with PET-MAD, 10 runs (287 atoms): 783 to 1,581 s each on 16 vCPUs (AMD EPYC, Intel Xeon).", "r²SCAN relaxation of the stack in our DFT code, 10 runs (377 atoms): 575 to 820 s each on 16 vCPUs (AMD EPYC, Intel Xeon)."]}